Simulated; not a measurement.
{"formula": "C9H10O4", "space_group": "P2_1", "property": "band gap", "method": {"name": "HSE06, without phonons or spin–orbit coupling, but for the values that name the coupling", "program": "dft", "known_error": "In our tests on crystals of molecules or rare-gas atoms, HSE06's gap was 2 to 4.6 eV narrower than our G₀W₀'s and 3.8 narrower than one measured band gap, though 0.3 above one edge of absorption."}, "notes": ["Coordinates of k are in the reciprocal axes of the conventional cell."], "values": {"band_gap_eV": 4.76, "gap_type": "direct", "valence_top_at": "zone-boundary point k = (0, 0, 0.5)", "conduction_bottom_at": "zone-boundary point k = (0, 0, 0.5)", "least_direct_gap_eV": 4.76, "band_gap_with_spin_orbit_eV": 4.76}, "structure": {"cell": {"a": 6.094, "b": 11.279, "c": 6.634, "beta": 114.58}, "sites": [["C", "2a", 0.0132, 0, 0.4033], ["C", "2a", 0.0379, 0.067, 0.7565], ["C", "2a", 0.079, 0.5019, 0.4363], ["C", "2a", 0.2241, 0.0608, 0.4386], ["C", "2a", 0.2477, 0.1297, 0.7913], ["C", "2a", 0.3428, 0.1245, 0.6335], ["C", "2a", 0.328, 0.8094, 0.0496], ["C", "2a", 0.3307, 0.7597, 0.6901], ["C", "2a", 0.402, 0.7158, 0.9253], ["H", "2a", 0.0312, 0.5697, 0.1172], ["H", "2a", 0.0469, 0.8561, 0.097], ["H", "2a", 0.1358, 0.7711, 0.6065], ["H", "2a", 0.2412, 0.4524, 0.4623], ["H", "2a", 0.2584, 0.4089, 0.8104], ["H", "2a", 0.2947, 0.0578, 0.3134], ["H", "2a", 0.308, 0.6332, 0.9263], ["H", "2a", 0.3854, 0.6941, 0.6002], ["H", "2a", 0.4191, 0.8441, 0.6915], ["H", "2a", 0.5076, 0.1706, 0.6579], ["O", "2a", 0.0966, 0.4379, 0.7909], ["O", "2a", 0.1034, 0.7951, 0.0197], ["O", "2a", 0.3455, 0.1961, 0.9817], ["O", "2a", 0.4598, 0.8894, 0.1584]], "relaxed_in": "r²SCAN+rVV10", "starting_structure": "a measured one from the Crystallography Open Database"}, "ground_state": {"method": "r²SCAN+rVV10", "program": "dft", "energy_above_hull_meV_per_atom": 196, "band_gap_eV": 3.86, "magnetic_order": "none"}, "notes_on_the_results": {"notes": ["The conduction bands are as low at the zone-boundary point k = (0.5, 0, 0), to within 0.01 eV.", "Spin–orbit coupling doesn't change the gap in r²SCAN on this structure, and so is taken not to change HSE06's.", "The remaining notes are on the crystal's structure and ground state.", "Its volume ends 8% smaller than in the measured structure from which it began. The calculation leaves out thermal and zero-point expansion."]}, "run_times": {"this_property": ["HSE06 single point with band energies (46 atoms, 18 k-points, bands at 9 k-points): 57 s on 16 vCPUs (Intel Xeon).", "r²SCAN single point (46 atoms, 24 k-points): 36 s on 4 vCPUs (Intel Xeon).", "r²SCAN single point (46 atoms, 96 k-points): 24 s on 16 vCPUs (Intel Xeon).", "r²SCAN single point with band energies, 3 runs (46 atoms, 24 k-points): from 19 s (bands at 10 k-points) to 26 s (bands at 31 k-points) on 16 vCPUs (Intel Xeon), summing to 70 s.", "r²SCAN+SOC single point with band energies (46 atoms, 24 k-points, with a search for the band edges over many further k-points): 2.8 min on 16 vCPUs (Intel Xeon).", "Together these used 87 vCPU-minutes.", "Of these, the runs added for a study of the band edges with spin–orbit coupling (methods run: r²SCAN, r²SCAN+SOC) used 72 vCPU-minutes.", "A calculation may also rest on runs that weren't added for it."]}}